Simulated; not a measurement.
{"formula": "WB", "space_group": "I4_1/amd", "property": "the elastic constants, and the bulk, shear and Young's moduli", "method": {"name": "small strains, starting from the crystal as relaxed in r²SCAN+rVV10", "program": "our DFT code", "run_in": "r²SCAN+rVV10", "as_run": ["Our DFT code strained the relaxed crystal, in r²SCAN+rVV10."], "in_general": "The cell is strained slightly along each independent direction, its atoms are relaxed, and the elastic constants are read from the stresses, in the ground state's own method and magnetic order. The moduli are Hill's means for a dense polycrystal at 0 K. They say how a perfect crystal gives at first, and nothing of when it yields or breaks. Our DFT code, VASP or ABINIT gives the forces and stresses, and our own scripts fit the constants to them. Outside our DFT code they also relax the atoms, and they correct VASP's stress for its cutoff."}, "notes": ["Our DFT code strained the relaxed crystal, in r²SCAN+rVV10."], "structure": {"origin_choice": 2, "cell": {"a": 3.124, "c": 16.86}, "sites": [["W", "8e", 0, 0.25, 0.072], ["B", "8e", 0, 0.25, 0.2187]], "relaxed_in": "r²SCAN+rVV10", "starting_structure": "a measured one from the Crystallography Open Database"}, "values": {"bulk_modulus_in_GPa": 367, "shear_modulus_in_GPa": 225, "Young's_modulus_in_GPa": 561}, "notes_on_the_results": {"notes": ["Elastic constants in GPa (atoms relaxed under strains of about 2%, x along a and y in the plane of a and b): C₁₁ = 606, C₁₂ = 246, C₁₃ = 243, C₃₃ = 631, C₄₄ = 247, C₆₆ = 276.", "A polycrystal, by Hill's mean: bulk modulus 367 GPa, shear modulus 225 GPa, Young's modulus 561 GPa, Poisson's ratio 0.25."]}, "run_times": {"this_calculation": ["Our DFT code, r²SCAN+rVV10 relaxation in a fixed cell for the elastic constants, 4 runs (8 atoms, 22×22×22 k-mesh): from 54 s (4 steps) to 4.8 min (5 steps) on 16 vCPUs, summing to 11 min."]}}